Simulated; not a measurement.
{"property": "binding of a point defect to a dislocation", "host": "GaP", "host_structure": "zinc-blende", "dislocation": "90° Shockley partial", "burgers_vector": "1/6⟨112⟩, 2.23 Å long", "line": "⟨110⟩", "glide_plane": "{111}", "core": "P core", "form": "glide set, with the double-period reconstruction", "defect": "Al in place of Ga", "series": ["Substitutes for Ga, and its vacancy, at the 90° Shockley partial (P core; double period) in GaP, by defect", "Al in place of Ga at the dislocations of GaP, by dislocation"], "definition": "The defect's energy in the perfect crystal less that at its best place found at the core, each over the same cell without it, so that a positive value means attraction. The defect is defined by the atoms added and removed, and may take any shape. The main value has the Fermi level at the middle of each method's own gap, and on each side the charge that HSE06 makes stable there, among those found. The cores' own bands keep their filling.", "cell": "A periodic cell of 576 atoms, 15.4 Å long along the line, has two straight dislocations of opposite sign, joined by a ribbon of intrinsic stacking fault. Each lies 19 Å from the nearest other, and the cell was strained to cancel its mean stress, except along the line. The two cores are chemically unlike, and can carry opposite charges, which shifts each one's electrostatic potential. One dislocation takes the defect.", "method": "Plane-wave PAW DFT in our DFT code, at 0 K, with no vibrations or spin–orbit coupling. Every run has a cutoff of 330 eV (the middle of its fade, and below the program's default for many elements) and Gaussian smearing of 0.01 eV. r²SCAN relaxed the structures, at its own lattice. The values in HSE06 and a dielectric-dependent r²SCAN hybrid (10.7% exact exchange, which is 1/ε∞ in r²SCAN) are single points on those. Each supercell's energy follows our DFT code's search for lower electronic states, magnetic ones included. The reference is a perfect supercell of 576 atoms with the same length along the line. Forces are under 0.02 eV/Å, at the k-point (¼, ¼, ¼). Charged cells have Kumagai and Oba's correction, with r²SCAN's static permittivity (a mean of 11.4), and the two cells are aligned by the potential at the atoms farthest from the cores. A charge counts only where our own test finds its carriers bound to the defect, and not spread through the cell or along a core. A carrier that only a hybrid's own relaxation would trap is missed.", "search": "At the core the learned potential PET-MAD made 65 relaxations, from unlike sites and from random leaps. At each charge of the main search another learned potential relaxed 45 starts. DFT relaxed 25 structures: the lowest of those and some sites picked for their strain or bonding, and at other charges its own lowest and some with a bond opened. The perfect crystal was searched likewise, with 3 in DFT.", "known_errors": "This kind of calculation missed its small check against measurements. In Si, r²SCAN binds neutral O 44% and neutral B 90% more strongly than measured, and neutral Au 53% more weakly, though measurements average over sites. A weaker check of sites, mostly against images of nitride alloys, passed with 9 of 10: in eight cases in GaN, AlN and diamond (four from one experiment) r²SCAN puts the solute on the observed side of the core, as its size alone would, and in GaN it picks the dislocation that gathers more Al, but not the one that gathers more Mg. Binding energies in other hosts, and the charge levels, are unchecked. In 15 repeats, a cell with 1.8 times the atoms changed r²SCAN's binding by 0.025 eV (3%) on average, and by up to 0.08 eV (20%) for a charged dopant in GaAs. In 5, a longer line changed it by 0.016 eV (1%) on average. In 29 random cases, two searches from different seeds, one twice as wide and neither with exchanges of atoms, gave main values within 0.05 eV in 25. For a vacancy and an interstitial in SiC they differed by 0.6 and 0.7 eV (19 and 66%). In 6 cases the energy at some charge differed by over 0.1 eV, so the other charges and the levels are less sure. On 67 bindings in 14 semiconductors, r²SCAN in VASP differed by 0.024 eV (2%) on average, and at most by 0.18 eV (43%), for Cu in InP. That leaves out five in which VASP ended in another spin state, and those in which it gave no value. In 58 tests of r²SCAN, PBEsol and RPBE on small cells, these settings gave forces within 0.5% of those at 600 eV with the default cores.", "doubts": ["Some of these results are doubtful; see the notes after them."], "charge": {"at_the_core": 0, "in_the_perfect_crystal": 0}, "binding_energy_eV": {"r²SCAN": 0.03, "HSE06": 0.02, "dielectric-dependent r²SCAN hybrid": 0.04}, "by_charge": {"+2": {"r²SCAN at the core": "leaves holes in a band", "r²SCAN in the perfect crystal": "leaves holes in a band"}, "0": {"r²SCAN at the core": "4 P at 2.37–2.47 Å, 0.0 μB", "r²SCAN in the perfect crystal": "4 P at 2.36 Å, 0.0 μB", "binding_eV": {"r²SCAN": 0.03, "HSE06": 0.02}}, "−2": {"r²SCAN at the core": "4 P at 2.42–2.48 Å, 0.0 μB, but not stable while the clean core is neutral, so the core itself may hold these carriers", "r²SCAN in the perfect crystal": "leaves electrons in a band"}, "−3": {"r²SCAN at the core": "4 P at 2.40–2.48 Å, 1.0 μB, but not stable while the clean core is neutral, so the core itself may hold these carriers", "r²SCAN in the perfect crystal": "not calculated"}}, "charge_levels": {"about": "Transitions between the charges that count, in eV above the perfect crystal's valence edge, so with no shallow, hydrogen-like ones. HSE06 has only the charges that r²SCAN makes stable, or nearly so, in or near its gap, at the core or in the crystal. The core's are given only within the window in which the clean core stays neutral, as judged by the clean array's bands and by opening a bond to trap two carriers. Here it's narrowed by a deeper trap, which separate runs found by relaxing a guest's charged form without the guest.", "r²SCAN": {"crystal's_gap": 1.85, "in_the_perfect_crystal": "none found", "window": [0.45, 0.92], "at_the_core": "none found", "binding_eV_with_the_Fermi_level_at_the_window's_ends": [0.03, 0.03]}, "HSE06": {"crystal's_gap": 2.23, "in_the_perfect_crystal": "none found", "window": [0.52, 1.25], "at_the_core": "none found", "binding_eV_with_the_Fermi_level_at_the_window's_ends": [0.02, 0.02]}}, "by_place": {"about": "r²SCAN's binding at each unlike place that it relaxed, with the charge 0 there and in the perfect crystal. It leaves out 2 where the defect didn't hold that charge or the other dislocation changed, which may be lower.", "columns": ["x from the core's middle (Å)", "y", "the clean site's volume (% over the crystal's)", "nearest atoms", "binding (eV)"], "rows": [[2.4, 3.7, 5.7, "4 P at 2.37–2.47 Å", 0.03], [-1.0, 3.8, 4.5, "4 P at 2.35–2.45 Å", 0.03], [3.8, 0.7, 6.4, "4 P at 2.33–2.48 Å", 0.02], [-3.6, 0.7, 6.2, "4 P at 2.33–2.48 Å", 0.02], [-10.9, -8.8, 0.0, "4 P at 2.36–2.37 Å", 0.0, "between the dislocations"], [0.8, 0.7, 3.7, "4 P at 2.35–2.45 Å", 0.0], [-2.1, -5.8, -3.9, "4 P at 2.32–2.34 Å", -0.01]]}, "structures_in_r²SCAN": {"about": "Of the main states. Atoms are given in Å from the guest, with z along the line, and at the core y normal to {111}. The crystal's nearest neighbours are 2.36 Å apart. A Löwdin charge depends on its basis, and suits only a comparison of the two places.", "clean_core": {"period_ang": 7.71, "in_7.71_ang_of_line": {"rings_of_3_4_5_or_7_atoms": {"5": 4, "7": 8}, "atoms_without_their_four_usual_neighbours": {"P bonded to 3 Ga and 1 P": 4}}, "shortest_and_longest_bonds_ang": {"Ga–P": [2.29, 2.49], "P–P": [2.25, 2.25]}, "least_and_greatest_bond_angle_deg": [93, 133]}, "at_the_core": {"ang_from_the_core's_middle": 4.4, "side": "away from the extra half-plane (stretched)", "clean_site's_Voronoi_volume_percent_over_the_crystal's": 5.7, "clean_site's_neighbours": {"P": 4}, "nearest_atoms": "4 P at 2.37–2.47 Å", "ang_off_its_site": 0.01, "host_atoms_that_moved_over_0.3_bonds": 0, "Lowdin_charge_e": 0.41, "moment_added_to_the_cell_muB": 0.0, "atoms": ["Al 0.00 0.00 0.00", "P 1.22 -0.69 1.91", "P 1.25 -0.72 -1.93", "P -0.04 2.41 -0.01", "P -2.34 -0.78 0.14", "Ga 1.47 -3.04 1.79", "Ga 0.09 0.12 -3.84", "Ga 0.09 0.12 3.87", "Ga -3.42 0.05 -1.84", "Ga 2.21 3.26 -0.02", "Ga -1.15 3.25 1.92", "Ga 3.47 0.13 1.89", "Ga -1.15 3.27 -1.93", "Ga 3.48 0.14 -1.95", "Ga -3.43 0.04 2.05", "Ga 1.70 -3.06 -2.07", "P 0.50 -4.03 -0.29"]}, "in_the_perfect_crystal": {"nearest_atoms": "4 P at 2.36 Å", "ang_off_its_site": 0.0, "host_atoms_that_moved_over_0.3_bonds": 0, "Lowdin_charge_e": 0.41, "moment_added_to_the_cell_muB": 0.0, "relaxation_volume_from_the_cell's_pressure_ang3": 0.7, "atoms": ["Al 0.00 0.00 0.00", "P 1.11 -0.79 -1.93", "P 0.00 2.36 0.00", "P -2.23 -0.79 0.00", "P 1.11 -0.79 1.93", "Ga 0.00 0.00 -3.86", "Ga 3.34 0.00 -1.93", "Ga 3.34 0.00 1.93", "Ga 0.00 0.00 3.86", "Ga 1.11 -3.15 -1.93", "Ga 1.11 -3.15 1.93", "Ga 2.23 3.15 0.00", "Ga -3.34 0.00 -1.93", "Ga -2.23 -3.15 0.00", "Ga -3.34 0.00 1.93", "Ga -1.11 3.15 -1.93", "Ga -1.11 3.15 1.93"]}}, "notes_on_the_results": {"doubts": ["In r²SCAN the clean cell would itself take up charge at that Fermi level, so the neutral line isn't the true reference there."]}, "run_times": ["r²SCAN relaxation of the host alone in the dipole's cell, with a search for lower electronic states, in our DFT code (576 atoms): 44 s on one H200.", "a search of a defect's sites and shapes, with the learned potential PET-MAD, 2 runs (576 atoms): 191 to 281 s each on 16 vCPUs (AMD EPYC 9755, Intel Xeon).", "r²SCAN relaxation of the defect in the dipole's cell, with a search for lower electronic states, in our DFT code, 25 runs (576 atoms): 41 to 242 s each on one H100.", "relaxations with a learned potential, and not DFT, 7 runs (576 atoms): 4 to 10 s each on one shared H100.", "r²SCAN relaxation of the host after the guest has left, in the dipole's cell, with a search for lower electronic states, in our DFT code, 4 runs (576 atoms): 183 to 230 s each on one H100.", "HSE06 single point of the defect in the dipole's cell, with a search for lower electronic states, in our DFT code, 3 runs (576 atoms): 88 to 105 s each on one H100.", "HSE06 single point of the host alone in the dipole's cell, with a search for lower electronic states, in our DFT code (576 atoms): 79 s on one H200.", "r²SCAN relaxation of carriers that the clean core traps, in the dipole's cell, with a search for lower electronic states, in our DFT code, 2 runs (576 atoms): 50 to 233 s each on one H100.", "HSE06 single point of carriers that the clean core traps, in the dipole's cell, with a search for lower electronic states, in our DFT code (576 atoms): 93 s on one H100.", "dielectric-dependent r²SCAN hybrid single point of the defect in the dipole's cell, with a search for lower electronic states, in our DFT code (576 atoms): 124 s on one H100.", "dielectric-dependent r²SCAN hybrid single point of the host alone in the dipole's cell, with a search for lower electronic states, in our DFT code (576 atoms): 105 s on one H200.", "r²SCAN relaxation of the host alone in the perfect supercell, with a search for lower electronic states, in our DFT code (576 atoms): 35 s on one H200.", "r²SCAN relaxation of the defect in the perfect supercell, with a search for lower electronic states, in our DFT code, 3 runs (576 atoms): 40 to 53 s each on one H100.", "HSE06 single point of the defect in the perfect supercell, with a search for lower electronic states, in our DFT code (576 atoms): 91 s on one H100.", "HSE06 single point of the host alone in the perfect supercell, with a search for lower electronic states, in our DFT code (576 atoms): 79 s on one H200.", "dielectric-dependent r²SCAN hybrid single point of the defect in the perfect supercell, with a search for lower electronic states, in our DFT code (576 atoms): 123 s on one H100.", "dielectric-dependent r²SCAN hybrid single point of the host alone in the perfect supercell, with a search for lower electronic states, in our DFT code (576 atoms): 112 s on one H200."]}